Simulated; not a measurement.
{"formula": "LiTa3O8", "space_group": "C2/c", "property": "point defect", "of": {"defect": "W on Ta's site", "site": ["Ta", "4e", 0, 0.6692, 0.25]}, "method": {"name": "HSE06 supercell at one k-point, with the atoms relaxed from where r²SCAN left them after a search in PBEsol, and corrected for its size, with r²SCAN's changes of energy in a larger supercell of 192 atoms", "program": "VASP 6.6.1, with our DFT code for the band gap and the permittivities, and pydefect 0.10.1 for the correction", "known_error": "Twenty donors' levels were 0.13 eV from measured ones on average, but the eight deeper than 0.1 eV were 0.3 off and the worst 1.2; those tests had no larger supercell and no relaxation in the hybrid."}, "notes": ["Where W has a partly filled d or f shell, its levels are less sure, since its starting structures and spins come from semilocal functionals, and a hybrid too can misplace such a shell.", "Each charge's spin was chosen at a k-point that splits degenerate levels, and in PBEsol unless another came close there, so a higher one may be the true one. Only the nearest neighbours are listed, so longer bonds may be left out. An element's sites are numbered in the order in which the structure lists them.", "The remaining notes are on the crystal's structure and ground state.", "In a wide-gap oxide of Ti, V, Nb, Ta, Mo or W, the gap in r²SCAN is typically 0 to 15% below the measured edge of absorption, by our tests."], "structure": {"cell": {"a": 9.429, "b": 11.565, "c": 5.045, "beta": 90.95}, "sites": [["Li", "4e", 0, 0.1571, 0.25], ["Ta", "4e", 0, 0.6692, 0.25], ["Ta", "8f", 0.2406, 0.0868, 0.7463], ["O", "8f", 0.1167, 0.197, 0.6048], ["O", "8f", 0.1166, 0.3219, 0.0754], ["O", "8f", 0.1325, 0.4365, 0.5817], ["O", "8f", 0.1461, 0.0491, 0.0639]], "relaxed_in": "r²SCAN", "starting_structure": "a calculated one from the Materials Project"}, "values": {"host_band_gap_eV": 4.98, "stable_charges": [1, 0, -1, -2], "transition_levels": [{"charges": "+1/0", "above_valence_band_eV": 3.6, "below_conduction_band_eV": 1.38}, {"charges": "0/-1", "above_valence_band_eV": 3.99, "below_conduction_band_eV": 0.99}, {"charges": "-1/-2", "above_valence_band_eV": 4.63, "below_conduction_band_eV": 0.36}], "capture_of_a_carrier": {"charge_before": 0, "captures": "hole", "zero_phonon_line_eV": 3.6, "relaxation_energy_eV": 0.88, "mean_phonon_energy_meV": 99, "huang_rhys_factor": 8.9, "classical_barrier_to_nonradiative_capture_eV": 2.09, "emission_peak_if_radiative_eV": 2.72, "emission_width_at_300_K_eV": 0.71}}, "ground_state": {"method": "r²SCAN", "program": "our DFT code", "energy_above_hull_meV_per_atom": 0, "magnetic_order": "none"}, "notes_on_the_results": {"notes": ["Charges from +1 to −3 were calculated, in a supercell of 96 atoms whose images lie 10.1 Å apart. There, at one mean-value k-point, away from Γ, VASP relaxed 69 defect structures with PBEsol, and then, with r²SCAN, the best at each charge that the defect held. A relaxation stops, often at its first step in the second functional, once it is predicted to gain under 4 meV more in the first or 8 meV in the second, and that gain is counted. One that runs out of steps may have up to 50 meV left. The size correction (after Kumagai and Oba) uses a static permittivity of 24 to 30 by axis. Each of two sites of Ta had its own search through the charges. The numbers here are for the site Ta1, on which the defect costs least in r²SCAN, to within 0.05 eV, at a charge of −1.", "VASP then relaxed the perfect cell and five of the defect's structures in HSE06, on the same lattice. The perfect cell's atoms moved by up to 0.02 Å, which gained 0.12 eV, and the defect's structures were given the same moves beforehand. The valence-band top is the perfect cell's highest level, moved by r²SCAN's step from its k-point to the true top. The gap of 4.98 eV is HSE06's by our DFT code on r²SCAN's structure, plus the 0.04 eV by which relaxing widened it at the cell's k-point. These values leave out spin–orbit coupling, which narrows the ground state's gap by 0.03 eV.", "With r²SCAN, VASP also relaxed the states that are stable or nearly so in a larger supercell, of 192 atoms whose images lie 13.7 Å apart, and corrected them likewise. That changed their energies by +0.02 eV at +1, +0.01 eV at 0, +0.04 eV at −1 and +0.03 eV at −2. HSE06 wasn't run in that cell, and its energies at those charges are given the same changes.", "As the Fermi level rises through the gap, the defect's charge goes from +1 to 0, then −1, then −2. (+1/0) lies 3.60 eV above the valence-band top and 1.38 eV below the conduction-band bottom. (0/−1) lies 3.99 eV above the valence-band top and 0.99 eV below the conduction-band bottom. (−1/−2) lies 4.63 eV above the valence-band top and 0.36 eV below the conduction-band bottom.", "Counting from the valence-band top, the study from r²SCAN's energies, in HSE06's gap of 4.94 eV on r²SCAN's structure, has (+1/0) at 3.70 eV; (0/−1) at 4.05 eV; (−1/−2) at 4.63 eV.", "At a charge of +1, it has 6 O at 1.87 to 1.99 Å, where Ta had 6 O at 1.95 to 2.04 Å. At a charge of 0, with one unpaired electron and 85% of the atoms' spin on one W, it has 6 O at 1.91 to 2.02 Å, where Ta had 6 O at 1.95 to 2.04 Å. At a charge of −1, with two unpaired electrons and 85% of the atoms' spin on one W, it has 6 O at 1.97 to 2.04 Å, where Ta had 6 O at 1.95 to 2.04 Å. At a charge of −2, with three unpaired electrons and 84% of the atoms' spin on one W, it has 6 O at 2.04 to 2.11 Å, where Ta had 6 O at 1.95 to 2.04 Å.", "The defect's own relaxation in HSE06 gained 0.01 eV at +1, 0.02 eV at 0, 0.02 eV at −1, 0.03 eV at −2 and 0.07 eV at −3.", "At a charge of 0 the defect can capture a hole from the valence-band top, which frees 3.60 eV. The atoms then move, by 1.3 amu^½ Å in mass-weighted distance, and give 0.88 eV to phonons, so the emission peaks at 2.72 eV. Of that relaxation, 0.34 eV is the correction for the cell's size, mostly for the ions' polarisation beyond it. The motion and its forces are only those within the cell. By the forces that set off that motion, the phonons' mean energy is 99 meV, and so the Huang–Rhys factor is 8.9. That makes the band 0.70 eV wide at half its height in the cold, and 0.71 eV at 300 K. The two states' parabolas cross 2.1 eV up, which is the classical barrier to capture without light. Any error in HSE06's gap passes into these energies. Stiff modes rule the phonons' mean energy, so the Huang–Rhys factor is a lower bound. In our one test, HSE06 put the emission of C in GaN 0.6 eV too low.", "The levels on the other site are only for information, and are from r²SCAN's energies in the first supercell, counted from HSE06's valence-band top. On Ta2 it costs 0.34 eV less in mid-gap, and has (+1/0) at 4.06 eV; (0/−1) at 4.30 eV; (−1/−2) at 4.48 eV; (−2/−3) at 4.64 eV.", "In the study in r²SCAN, the last electron at a charge of −2 is bound hardly more deeply, if at all, than one that traps itself in the perfect crystal, which gains perhaps 0.16 eV with its self-interaction avoided. So it may belong or pass to the host, and that charge may not be stable. In such a compound of Ta, HSE06's gap may be too wide as well as too narrow, and the levels' depths err with it."]}, "run_times": {"this_property": ["Our DFT code, r²SCAN single point (24 atoms, 36 k-points): 7 s on 4 vCPUs (AMD EPYC 9R45).", "Our DFT code, HSE06 single point with band energies (24 atoms, 24 k-points, bands at 6 k-points): 64 s on 16 vCPUs (AMD EPYC).", "Our DFT code, r²SCAN single point with band energies (24 atoms, 90 k-points, bands at 4 k-points): 7 s on 16 vCPUs (AMD EPYC).", "Our DFT code, r²SCAN DFPT Γ-point phonons, permittivity and Born charges with their ground state (24 atoms, 36 k-points, further k-points of its own for the field's response): 52 s on 16 vCPUs (AMD EPYC).", "pydefect, finite-size charge corrections, 83 runs: 2 to 4 s each on 4 vCPUs, summing to 3.1 min.", "Its runs, timed or not, include those on the perfect crystal, and the semilocal search for the defect's structures."]}}